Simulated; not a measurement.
{"formula": "Sn2TeS3", "space_group": "C2/m", "property": "spin–orbit splittings at the band edges", "method": {"name": "r²SCAN with spin–orbit coupling", "program": "dft", "known_error": "In our tests on 11 semiconductors with no atom heavier than tellurium, r²SCAN's split-off energies were typically 5% under the measured ones (in Carrier and Wei, arXiv:cond-mat/0403409), while its gaps are usually too narrow, and its spin splittings have had only one test against measurement (Sakano et al., arXiv:1205.3005)."}, "notes": ["The bands, and so the gap, were made self-consistent with spin–orbit coupling, with no atom moved.", "The crystal has an inversion, which with time reversal keeps every level twofold, so no band's spins are split.", "Coordinates of k are in the reciprocal axes of the conventional cell.", "The remaining notes are on the crystal's structure and ground state.", "Without spin–orbit coupling, a narrow gap in r²SCAN+rVV10 of a compound of Sb, Te, Hg or Tl can be too wide as well as too narrow."], "caution": "The crystal's structure or ground state is in some doubt; see the notes after the results.", "structure": {"cell": {"a": 12.514, "b": 7.539, "c": 9.026, "beta": 133.59}, "sites": [["Sn", "4g", 0, 0.2456, 0], ["Sn", "4i", 0.2509, 0, 0.4963], ["Te", "4i", 0.4339, 0, 0.1658], ["S", "4i", 0.0287, 0, 0.8306], ["S", "8j", 0.2196, 0.2469, 0.6673]], "relaxed_in": "r²SCAN+rVV10", "starting_structure": "a calculated one from the Open Quantum Materials Database"}, "values": {"r²SCAN_gap_without_the_coupling_eV": 0.69, "r²SCAN_gap_with_the_coupling_eV": 0.69, "valence_top_at": "zone-boundary point k = (0, 0, 0.5)", "conduction_bottom_at": "near k = (0.46, 0, −0.25)", "valence_spin_splitting_meV": 0, "valence_spin_splitting_coefficient_α_eV_Å": 0, "conduction_spin_splitting_meV": 0, "conduction_spin_splitting_coefficient_α_eV_Å": 0}, "ground_state": {"method": "r²SCAN+rVV10", "program": "dft", "energy_above_hull_meV_per_atom": 40, "magnetic_order": "none"}, "notes_on_the_results": {"notes": ["Without the coupling, neither edge is a threefold level that lies clear of the other bands, so no split-off energy is given.", "The remaining notes are on the crystal's structure and ground state.", "The crystal's relaxation moved far from the starting structure.", "The crystal's relaxation began in space group P-1 with 12 atoms in the primitive cell, and ended within 0.03 Å of the higher symmetry of space group C2/m."]}, "run_times": {"this_property": ["r²SCAN single point (12 atoms, 36 k-points): 10 s on 4 vCPUs (AMD EPYC).", "r²SCAN single point (12 atoms, 5×5×5 k-mesh): 8 s on 16 vCPUs (AMD EPYC).", "r²SCAN single point with band energies, 2 runs (12 atoms, 80 k-points): 12 s (bands at 53 k-points) and 18 s (bands at 247 k-points) on 16 vCPUs (AMD EPYC).", "r²SCAN+SOC single point with band energies (12 atoms, 4×4×4 k-mesh, with a search for the band edges over many further k-points): 22 s on 16 vCPUs (AMD EPYC).", "Together these used 17 vCPU-minutes."]}}